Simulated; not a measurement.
{"formula": "Li2MnSiS4", "space_group": "I-4", "property": "relaxed structure and formation energy", "method": {"name": "r²SCAN", "program": "dft", "known_error": "On compounds other than oxides and halides in our tests, it missed measured formation enthalpies by 0.06 eV per atom and volumes by 1.6% on average. Its competing phases and elements may have used any of our builds. Put on one zero, their energies agreed within 0.13 meV per atom in nine of ten, but about one magnetic run in fifty ended in another state."}, "notes": ["A learned potential took the relaxation's first steps, and DFT finished it. No distortion of lower symmetry was looked for, except any that an order of spins or orbitals brings, so the crystal may be unstable against one.", "The hull is built from a list of measured and predicted phases of these elements, in the same method. Most of those were relaxed by a learned potential and then loosely by DFT, which in a few left the potential's cell as it was.", "In our tests the cohesive energies of 22 transition metals missed by 0.4 eV per atom on average, and a compound carries its elements' errors in proportion.", "A label such as Li1 counts that element's sites, in the structure's order.", "Its gap is called direct or indirect in the zone of the magnetic cell, which is twice as large as the crystal's primitive cell and folds its bands.", "r²SCAN can choose the wrong magnetic order, or give one to a crystal that really has none."], "caution": "Some of these results are doubtful; see the notes after them.", "structure": {"cell": {"a": 5.568, "c": 10.337}, "sites": [["Li", "2a", 0, 0, 0], ["Li", "2c", 0, 0.5, 0.25], ["Mn", "2b", 0, 0, 0.5], ["Si", "2d", 0, 0.5, 0.75], ["S", "8g", 0.223, 0.2769, 0.6326]], "relaxed_in": "r²SCAN", "before_relaxation": {"source": "a calculated one, made by putting other elements into a structure from the Materials Project or the Crystallography Open Database and relaxing it with the learned potential PET-OMat", "space_group": "I-4", "cell": {"a": 5.58, "c": 10.368}, "sites": [["Li", "2a", 0, 0, 0], ["Li", "2c", 0, 0.5, 0.25], ["Mn", "2b", 0, 0, 0.5], ["Si", "2d", 0, 0.5, 0.75], ["S", "8g", 0.2215, 0.2741, 0.6319]]}}, "values": {"formation_energy_eV_per_atom": -1.201, "energy_above_hull_meV_per_atom": 6, "cohesive_energy_eV_per_atom": 4.06, "band_gap_eV": 2.79, "gap_is_direct": false, "least_direct_gap_eV": 2.95, "density_g_per_cm3": 2.33, "volume_Å3_per_atom": 20.03, "magnetic_order": "antiferromagnetic", "kind_of_order_is_decided_in_this_method": true, "net_moment_μB_per_formula_unit": 0.0, "dimensions_of_bonding": 3, "is_polar": false, "nearest_neighbours_Å": {"Si–S": 2.13, "Li–S": 2.41, "Mn–S": 2.41}, "neighbours": {"Li1": "4 S at 2.41 Å [LiS₄ tetrahedron]", "Li2": "4 S at 2.50 Å [LiS₄ tetrahedron, angles 104 to 122°]", "Mn": "4 S at 2.41 Å [MnS₄ tetrahedron]", "Si": "4 S at 2.13 Å [SiS₄ tetrahedron]", "S": "1 Si at 2.13 Å, 1 Mn at 2.41 Å and 2 Li at 2.41 and 2.50 Å"}, "shortest_distances_of_other_pairs_Å": {"Li–Li": 3.8, "Li–Mn": 3.8, "Li–Si": 3.8, "Mn–Si": 3.8}, "lowest_mixture_of_other_formulas": [{"formula": "Li4MnSi2S7", "space_group": "Cc", "share_of_atoms": 0.875, "formation_energy_eV_per_atom": -1.208, "structure_is_by_analogy": true}, {"formula": "MnS", "space_group": "F-43m", "share_of_atoms": 0.125, "formation_energy_eV_per_atom": -1.12, "structure_is_from": "the Materials Project"}], "energy_above_that_mixture_meV_per_atom": -4}, "notes_on_the_results": {"notes": ["Through its 4 S, each Li shares corners with 4 Li (Li–S–Li 102°), 4 Mn and 4 Si. Through its 4 S, Mn shares corners with 8 Li and 4 Si. Through its 4 S, Si shares corners with 8 Li and 4 Mn.", "The formation energy is relative to bcc Li, antiferromagnetic δ-Mn (lower in r²SCAN than its usual form), diamond Si and orthorhombic S₈.", "The crystal lies 6 meV per atom above another structure of this formula, one built by analogy with a form of Li₂MnGeS₄, in space group Pna2_1. That structure has a formation energy of −1.206 eV per atom and 20.1 Å³ per atom, and is listed with 32 atoms in its primitive cell. On its own mesh of k-points, that structure's gap is 2.7 eV in r²SCAN (a full calculation may find another magnetic order, and a gap that differs by about 1 eV).", "The MnS in the mixture lies 45 meV per atom below its usual form, which is in space group Fm-3m (COD 9008675).", "Without a U, the gap in r²SCAN of a compound with moments on an open d shell can be several times too narrow."]}, "run_times": {"relaxation_and_ground_state": ["r²SCAN single point, 9 runs (spin-polarised): from 7 s (8 atoms, 4×4×4 k-mesh, light settings) to 26 s (16 atoms, 32 k-points, light settings) on 4 vCPUs, summing to 2.1 min.", "r²SCAN relaxation (8 atoms, 4×4×4 k-mesh, spin-polarised, 5 steps): 10 s on 4 vCPUs (Intel Xeon 6975P-C).", "r²SCAN single point with band energies, 2 runs (16 atoms, 128 k-points, spin-polarised): 21 s (bands at 6 k-points) and 31 s (bands at 50 k-points) on 4 vCPUs (AMD EPYC 9R45).", "Together these used 12 vCPU-minutes."]}}